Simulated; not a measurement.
{"formula": "CsAuUS3", "space_group": "Cmcm", "property": "orbital make-up of the electronic states", "method": {"name": "r²SCAN+rVV10, with Löwdin's projections of the states", "program": "our DFT code", "known_error": "In our tests on 61 crystals, our DFT code and VASP agreed within 0.05 eV on a centre and 1 point on a share nine times in ten, but another choice of orbitals often changes a share by 10 to 60% of itself, and typically moves a centre by 0.1 eV, or by 0.3 for an early metal's d and 0.7 for a metal's p."}, "notes": ["Our DFT code projects the states on free atoms' orbitals, made orthogonal by Löwdin's method, and our own script averages over energy, so counts and shares are approximate.", "A shell's centre is the mean energy of the middle 80% of its filled states, over all its element's atoms, and its marks are the means around their 10% and 90% points. Its count includes its share of the bonds, so a formally empty shell has one too.", "Energies are from the valence-band top, and states are counted down to −12 eV, or −17 for Cs 5p, U 6d and S 3p. A shell may have gaps between its marks, so its centre is a mean and needn't be a level. Weight in a distant band can pull a mark far out, and the centre too.", "In reality the 5f states of U are much changed by spin–orbit coupling and by correlation, which are left out, so their figures are only a rough guide.", "The shares of the highest filled and the lowest empty state are means over any states that are degenerate with them. Those within 0.3 eV can differ, since a flatter band nearby can outweigh that state.", "The rest of the states lies in shells that aren't named, such as most elements' outer s, or in no orbital, as between the atoms. Most metals' empty p shells aren't projected on, so their neighbours' counts and shares take in part of that weight.", "The empty d shell of Cs isn't projected on, so the other atoms' shares take in part of that weight.", "The d shell of U is wide enough to take in part of the neighbours' states, so its weight in the filled states can be too high.", "These states are calculated without spin–orbit coupling, which would split Au 5d and Cs 5p.", "The remaining notes are on the crystal's structure and ground state.", "A partly filled 5f shell has several states in r²SCAN, and a calculation can end in one that is up to 0.1 eV per atom above the lowest, with another gap and another ranking of the magnetic orders.", "The ground state's moments on uranium are the spins alone, without the orbital moments that spin–orbit coupling brings. The real moments on uranium, and their order, may be quite different, or they may vanish.", "r²SCAN puts the filled 5f levels of uranium too high and the empty ones too low, so the real gap may be much wider than r²SCAN's.", "The ground state's two gaps alone don't show whether spin–orbit coupling has inverted the bands.", "With spin–orbit coupling a gap in r²SCAN+rVV10 is usually too narrow, unless the bands are inverted, so it needn't be nearer the real one than the gap without.", "r²SCAN+rVV10 can choose the wrong magnetic order, or give one to a crystal that really has none."], "caution": "The crystal's structure or ground state is in some doubt; see the notes after the results.", "structure": {"cell": {"a": 4.07, "b": 15.323, "c": 10.399}, "sites": [["Cs", "4c", 0, 0.2594, 0.25], ["Au", "4c", 0, 0.5535, 0.25], ["U", "4a", 0, 0, 0], ["S", "4c", 0, 0.946, 0.25], ["S", "8f", 0, 0.381, 0.5392]], "relaxed_in": "r²SCAN+rVV10", "starting_structure": "a calculated one from the Open Quantum Materials Database"}, "values": {"filled_shells": {"Cs 5p": {"electrons_per_atom": 6.0, "centre_eV": -8.78, "lower_mark_eV": -9.1, "upper_mark_eV": -8.2}, "Au 5d": {"electrons_per_atom": 9.5, "centre_eV": -4.34, "lower_mark_eV": -5.6, "upper_mark_eV": -1.7}, "U 6d": {"electrons_per_atom": 2.4, "centre_eV": null, "lower_mark_eV": null, "upper_mark_eV": -2.1}, "U 5f": {"electrons_per_atom": 2.9, "centre_eV": -0.77, "lower_mark_eV": -2.7, "upper_mark_eV": -0.1}, "S 3p": {"electrons_per_atom": 4.6, "centre_eV": -3.22, "lower_mark_eV": -5.5, "upper_mark_eV": -1.4}}, "shares_within_0.3_eV_of_the_valence_band_top_percent": {"U 5f": 89, "S 3p": 8, "U 6d": 1, "Au 5d": 1, "the rest": 1}, "shares_within_0.3_eV_of_the_conduction_band_bottom_percent": {"U 5f": 83, "S 3p": 6, "U 6d": 5, "Au 5d": 1, "the rest": 4}, "shares_of_the_highest_filled_state_percent": {"U 5f": 91, "S 3p": 7, "Au 5d": 1, "the rest": 1}, "shares_of_the_lowest_empty_state_percent": {"U 5f": 87, "S 3p": 5, "Au 5d": 3, "U 6d": 2, "the rest": 3}, "other_spins_edge_below_the_valence_band_top_eV": 0.9, "other_spins_edge_above_the_conduction_band_bottom_eV": 0.89, "top_and_bottom_have_opposite_spins": false}, "ground_state": {"method": "r²SCAN+rVV10", "program": "our DFT code", "energy_above_hull_meV_per_atom": 0, "magnetic_order": "ferromagnetic", "kind_of_order_is_decided_in_this_method": false}, "notes_on_the_results": {"notes": ["Part of U 6d lies far down, among the s bands, which pull its lower mark down to −13.2 eV, and can pull its centre too, which comes out at −5.04 eV, so neither is given as a value.", "The highest energy at which Cs 5p holds most of the states is −8.38 eV, and the next band begins 2.10 eV above that.", "The remaining notes are on the crystal's structure and ground state.", "The magnetic order is undecided, since the lowest states are too close to rank with confidence.", "The magnetic order is in doubt, since the runs that ranked the orders may have filled the orbitals differently."]}, "run_times": {"this_property": ["Our DFT code, r²SCAN+rVV10 single point with density of states (12 atoms, 192 k-points, 1,176-point k-mesh for the density of states, spin-polarised): 5.5 min on 16 vCPUs (Intel Xeon)."]}}